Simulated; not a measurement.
{"formula": "Li4ZrF8", "space_group": "Pnma", "property": "effective masses", "method": {"name": "r²SCAN without spin–orbit coupling or phonons, as the bare bands' conductivity masses, averaged over each edge's carriers at 300 K", "program": "The DFT code and BoltzTraP2 26.3.1"}, "notes": ["A carrier's mass is the harmonic mean over directions.", "The distance to the next band is the least at one k-point, among the states within 0.1 eV of the edge.", "A density-of-states mass gives the effective density of states at 300 K, and can lie under the conductivity mass where a band isn't parabolic.", "The remaining notes are on the crystal's structure and ground state.", "The gap of a halide in r²SCAN is typically 25 to 35% too narrow, by our tests."], "caution": "Some of these results are doubtful; see the notes after them.", "structure": {"cell": {"a": 9.507, "b": 9.574, "c": 5.63}, "sites": [["Li", "8d", 0.1031, 0.0805, 0.1293], ["Li", "8d", 0.13, 0.058, 0.619], ["Zr", "4c", 0.3647, 0.25, 0.8712], ["F", "4c", 0.2101, 0.25, 0.1224], ["F", "4c", 0.2106, 0.25, 0.6209], ["F", "8d", 0.0203, 0.616, 0.1451], ["F", "8d", 0.0224, 0.6204, 0.6041], ["F", "8d", 0.2361, 0.5359, 0.3738]], "relaxed_in": "r²SCAN", "starting_structure": "a measured one from the Crystallography Open Database"}, "values": {"electron_mass_mₑ": 7.4, "electron_masses_by_direction_mₑ": {"along a": 4.6, "along c": 7.4, "along b": 19}, "electron_density_of_states_mass_mₑ": 6.7, "effective_density_of_conduction_states_at_300_K_per_cm3": 4.3e+20, "conduction_bottom_at": "Γ", "distance_to_the_next_conduction_band_eV": 0.0, "hole_mass_mₑ": 4.0, "hole_masses_by_direction_mₑ": {"along b": 1.5, "along a": 22, "along c": 44}, "hole_density_of_states_mass_mₑ": 7.5, "effective_density_of_valence_states_at_300_K_per_cm3": 5.1e+20, "valence_top_at": "Γ", "distance_to_the_next_valence_band_eV": 0.0}, "ground_state": {"method": "r²SCAN", "program": "dft", "energy_above_hull_meV_per_atom": 0, "magnetic_order": "none"}, "notes_on_the_results": {"on_the_method": {"known_error": "We have no test on bands as narrow as its electrons' and holes', whose masses depend strongly on the functional, and whose real carriers often hop as small polarons."}}, "run_times": {"this_property": ["r²SCAN single point with band energies, 5 runs (52 atoms, 16 k-points): from 11 s (bands at 24 k-points) to 69 s (bands at 320 k-points) on 16 vCPUs (AMD EPYC), summing to 4.3 min.", "BoltzTraP2, band interpolation and Boltzmann transport (52 atoms, 20 bands, 392 irreducible k-points): 7 s on 4 vCPUs (AMD EPYC).", "Together these used 69 vCPU-minutes."]}}